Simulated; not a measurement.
{"formula": "La2ZrIr4Ge3", "space_group": "P-4m2", "property": "relaxed structure and formation energy", "method": {"name": "r²SCAN", "program": "our DFT code", "known_error": "On alloys and other crystals with few anions or none in our tests, it missed measured formation enthalpies by 0.05 eV per atom and volumes by 1.5% on average. Its competing phases and elements may have used any of our builds. Put on one zero, their energies agreed within 0.13 meV per atom in nine of ten, but about one magnetic run in fifty ended in another state."}, "notes": ["A learned potential took the relaxation's first steps, and DFT finished it. No distortion of lower symmetry was looked for, except any that an order of spins or orbitals brings, so the crystal may be unstable against one.", "The values with spin–orbit coupling rest on a further run, with no atom moved. All the others leave it out. In our tests on six compounds, our DFT code and VASP differed by 0.01 eV per atom on average in the coupling's effect on the formation energy.", "The hull is built from a list of measured and predicted phases of these elements, in the same method. Most of those were relaxed by a learned potential and then loosely by DFT, which in a few left the potential's cell as it was.", "In our tests the cohesive energies of 22 transition metals missed by 0.4 eV per atom on average, and a compound carries its elements' errors in proportion.", "The states at the Fermi level are averaged over about 0.1 eV.", "A label such as Ir1 counts that element's sites, in the structure's order.", "Our list of phases has no other structure of this formula, so none was compared."], "values": {"formation_energy_eV_per_atom": -0.918, "energy_above_hull_meV_per_atom": 6, "cohesive_energy_eV_per_atom": 6.29, "band_gap_eV": 0.0, "states_at_fermi_level_per_eV_per_atom": 0.4, "unenhanced_sommerfeld_coefficient_mJ_per_K2_per_mol_of_atoms": 0.95, "density_g_per_cm3": 11.59, "volume_Å3_per_atom": 19.43, "magnetic_order": "none", "formation_energy_with_spin_orbit_eV_per_atom": -0.907, "band_gap_with_spin_orbit_eV": 0.0, "states_at_fermi_level_with_spin_orbit_per_eV_per_atom": 0.41, "dimensions_of_bonding": 3, "is_polar": false, "nearest_neighbours_Å": {"Ir–Ge": 2.5, "Zr–Ir": 2.66, "La–Ge": 3.23}, "neighbours": {"La": "6 Ge (4 at 3.23 and 2 at 3.57 Å), 8 Ir (4 at 3.23 and 4 at 3.34 Å) and 2 Zr at 3.57 Å [1 more Ge at 3.94 Å]", "Zr": "4 Ir at 2.66 Å, 4 Ge at 2.98 Å and 4 La at 3.57 Å [distorted cuboctahedron]", "Ir1 and Ir2": "4 Ge at 2.50 Å, 4 Ir at 2.98 Å and 4 La at 3.34 Å", "Ir3": "3 Ge (1 at 2.51 and 2 at 2.66 Å), 2 Zr at 2.66 Å and 4 La at 3.23 Å", "Ge1": "4 Ir at 2.66 Å, 4 Zr at 2.98 Å and 4 La at 3.57 Å [distorted cuboctahedron]", "Ge2": "5 Ir (4 at 2.50 and 1 at 2.51 Å) and 4 La at 3.23 Å"}, "lowest_mixture_of_other_formulas": [{"formula": "La3Ir4Ge4", "space_group": "Immm", "share_of_atoms": 0.733, "formation_energy_eV_per_atom": -0.922, "structure_is_by_analogy": true}, {"formula": "ZrIr2", "space_group": "I4_1/amd", "share_of_atoms": 0.1, "formation_energy_eV_per_atom": -0.863, "structure_is_from": "Alexandria"}, {"formula": "ZrIrGe", "space_group": "Pnma", "share_of_atoms": 0.1, "formation_energy_eV_per_atom": -0.968, "structure_is_from": "the Materials Project"}, {"formula": "ZrIr", "space_group": "Cmcm", "share_of_atoms": 0.067, "formation_energy_eV_per_atom": -0.972, "structure_is_from": "the Materials Project"}], "energy_above_that_mixture_meV_per_atom": 6}, "structure": {"cell": {"a": 4.213, "c": 10.947}, "sites": [["La", "2g", 0, 0.5, 0.2632], ["Zr", "1a", 0, 0, 0], ["Ir", "1c", 0.5, 0.5, 0.5], ["Ir", "1d", 0, 0, 0.5], ["Ir", "2g", 0, 0.5, 0.8518], ["Ge", "1b", 0.5, 0.5, 0], ["Ge", "2g", 0, 0.5, 0.6229]], "relaxed_in": "r²SCAN", "before_relaxation": {"source": "a calculated one from the Alexandria database", "space_group": "P-4m2", "cell": {"a": 4.233, "c": 11.036}, "sites": [["La", "2g", 0, 0.5, 0.2632], ["Zr", "1a", 0, 0, 0], ["Ir", "1c", 0.5, 0.5, 0.5], ["Ir", "1d", 0, 0, 0.5], ["Ir", "2g", 0, 0.5, 0.8512], ["Ge", "1b", 0.5, 0.5, 0], ["Ge", "2g", 0, 0.5, 0.6235]]}}, "notes_on_the_results": {"notes": ["The formation energy is relative to double hcp La, ω-Zr (lower in r²SCAN than its usual form), fcc Ir and diamond Ge.", "The relaxed crystal is itself among the listed phases, one from Alexandria.", "No lower state came from starting with parallel spins."]}, "run_times": {"relaxation_and_ground_state": ["The learned potential PET-MAD, first guess at the structure, which DFT may not use (10 atoms): 13 s on 4 vCPUs (AMD EPYC).", "Our DFT code, r²SCAN single point, 5 runs (10 atoms): from 12 s (196 k-points, light settings) to 29 s (432 k-points) on 4 vCPUs (AMD EPYC), summing to 1.7 min.", "Our DFT code, r²SCAN relaxation (10 atoms, 196 k-points, 5 steps): 29 s on 4 vCPUs (AMD EPYC).", "Our DFT code, r²SCAN relaxation (10 atoms, 432 k-points, 5 steps): 17 s on 16 vCPUs (AMD EPYC).", "Our DFT code, r²SCAN single point with band energies (10 atoms, 256 k-points, bands at 115 k-points): 15 s on 16 vCPUs (AMD EPYC).", "Our DFT code, r²SCAN single point with density of states (10 atoms, 147 k-points, 1,176-point k-mesh for the density of states): 14 s on 16 vCPUs (AMD EPYC).", "Our DFT code, r²SCAN+SOC single point with density of states (10 atoms, 147 k-points, 1,176-point k-mesh for the density of states): 51 s on 16 vCPUs (AMD EPYC).", "Together these used 36 vCPU-minutes."]}}